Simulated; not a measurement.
{"formula": "Ba5Mo2O10", "space_group": "Cc", "property": "surface energy and band edges", "of": {"face": "(0 0 1)", "terminations": ["half a plane of Ba, with O at 0.33 Å, Ba at 0.67 Å and 3 O at 2.47 Å beneath it as cut", "half a plane of Ba, with O at 1.61 Å beneath it as cut"]}, "method": {"name": "r²SCAN+U (U = 2.7 eV on Mo) on a slab", "program": "dft"}, "notes": ["Those differ slightly, which adds to the error of any difference between the runs, and can by itself fail a check.", "The cut leaves half of one plane on each side, and a face that ends in a whole plane can have very different values.", "The cut breaks 23.5 Ba–O (2.47 to 3.18 Å) bonds per nm², for the two new faces together.", "The slab's two sides differ, so its energy and stress are their means, and any pair of numbers is in the order of the terminations.", "With a U, the d or f electrons at a face may have several states, and no other was sought.", "The slab is bare and stoichiometric. A learned potential (PET-OMat) chose its cut.", "The remaining notes are on the crystal's structure and ground state.", "The gap in r²SCAN+U may be too narrow, but a U on Mo or W can also open a gap in a crystal that is really a metal.", "r²SCAN+U can choose the wrong magnetic order, or give one to a crystal that really has none.", "A U can give moments to a compound with one d electron that really has none, as it does the metal SrVO₃, and VO₂, whose ions really pair."], "caution": "Some of these results are doubtful; see the notes after them.", "structure": {"cell": {"a": 6.073, "b": 10.513, "c": 17.877, "beta": 90.46}, "sites": [["Ba", "4a", 0, 0, 0], ["Ba", "4a", 0.0042, -0.0027, 0.2283], ["Ba", "4a", 0.0137, 0.3365, 0.1156], ["Ba", "4a", 0.0079, 0.3164, 0.8825], ["Ba", "4a", 0.0249, 0.3458, 0.3451], ["Mo", "4a", 0.0117, 0.333, 0.5349], ["Mo", "4a", 0.4984, 0.1658, 0.1919], ["O", "4a", 0.2181, 0.4185, 0.6145], ["O", "4a", 0.2468, 0.2428, 0.4948], ["O", "4a", 0.234, 0.2732, 0.7454], ["O", "4a", 0.2493, 0.231, 0.2424], ["O", "4a", 0.2805, 0.098, 0.1085], ["O", "4a", 0.3033, 0.2594, 0.9726], ["O", "4a", 0.431, 0.4283, 0.364], ["O", "4a", 0.4908, 0.3153, 0.1175], ["O", "4a", 0.461, 0.0068, 0.2458], ["O", "4a", 0.4877, 0.0174, 0.9799]], "relaxed_in": "r²SCAN+U (U = 2.7 eV on Mo)", "starting_structure": "a guess, made by putting other elements into another crystal's structure, and relaxing or resizing it with learned potentials", "slab": {"atoms": 136, "thickness_A": 35.8, "surface_cell": {"a": 6.07, "b": 10.51, "gamma": 90.0}}}, "values": {"mean_surface_energy_J_per_m2": null, "ionisation_energy_eV": null, "electron_affinity_eV": null}, "ground_state": {"method": "r²SCAN+U", "program": "dft", "energy_above_hull_meV_per_atom": 30, "magnetic_order": "antiferromagnetic"}, "notes_on_the_results": {"notes": ["As cut, the slab has an electric field inside, from a polar cut or from charge that passes between its sides, and it wasn't relaxed. Another termination of this face needn't have one. Such a field tilts a slab's levels, and makes its energy depend on its thickness. So its figures are unreliable, and none is given as a value.", "The remaining notes are on the crystal's structure and ground state.", "A U works against bonds between atoms of Mo or W, and favours moments in their place. In this crystal, atoms of Mo or W have moments, and their polyhedra share edges or faces. Not all such neighbours really bond. But if these do, their moments, their couplings and the gap may be false, and a form with shorter bonds may be more stable. An oxide may also seem much more stable than it is: of 36 with such moments, the U lowered the energy above the hull in 28, and by over 100 meV per atom in 11."], "on_the_method": {"known_error": "None applies, since it gives no value."}}, "run_times": {"this_property": ["The learned potential PET-OMat, first guess at the structure, which DFT may not use (68 atoms): 14 s on 4 vCPUs (AMD EPYC).", "The learned potential PET-OMat, screening and relaxations of candidate slabs, 5 runs: from 8 s (at most 96 atoms) to 7.5 min (at most 200 atoms, 3 faces) on 16 vCPUs (AMD EPYC), summing to 20 min.", "r²SCAN+U single point, 14 runs (spin-polarised): from 36 s (68 atoms, 2 k-points, cell with vacuum) to 21 min (204 atoms, 4 k-points, cell with vacuum) on 16 vCPUs, summing to 62 min.", "r²SCAN+U single point, 6 runs (spin-polarised): from 4.6 min (68 atoms, 216 k-points) to 65 min (204 atoms, 20 k-points, cell with vacuum) on 32 vCPUs, summing to 3.4 h.", "r²SCAN+U relaxation in a fixed cell, 8 runs (spin-polarised): from 1.9 min (68 atoms, 3 k-points, cell with vacuum, 9 steps) to 7.2 min (68 atoms, 3 k-points, cell with vacuum, 21 steps) on 16 vCPUs, summing to 35 min.", "r²SCAN+U relaxation in a fixed cell (136 atoms, 12 k-points, spin-polarised, cell with vacuum, 10 steps): 13 min on 32 vCPUs (AMD EPYC).", "r²SCAN+U single point with band energies, 4 runs (spin-polarised): from 18 s (68 atoms, 6 k-points, bands at 1 k-point) to 15 min (136 atoms, 15 k-points, bands at 17 k-points, cell with vacuum) on 16 vCPUs (AMD EPYC), summing to 40 min.", "r²SCAN+U single point, 2 runs (spin-polarised, cell with vacuum): 24 min (136 atoms, 8 k-points) and 2.9 h (204 atoms, 4 k-points) on 32 vCPUs.", "r²SCAN+U single point, with its SCF unconverged, 3 runs (204 atoms, 4 k-points, spin-polarised, cell with vacuum): 40 min to 2.0 h each on 32 vCPUs, summing to 3.9 h.", "r²SCAN+U single point, out of memory, 2 runs (204 atoms, 4 k-points, spin-polarised, cell with vacuum): 22 s each on 32 vCPUs.", "HSE06 single point with band energies (68 atoms, 4 k-points, bands at 1 k-point, spin-polarised): 2.6 min on 32 vCPUs (AMD EPYC).", "PBEsol+U single point, 2 runs (68 atoms, 4 k-points, spin-polarised): 38 to 58 s each on 4 vCPUs (AMD EPYC).", "PBEsol+U search for the lowest filling of the orbitals (68 atoms, 4 k-points, spin-polarised, light settings): 3.3 min on 16 vCPUs (AMD EPYC).", "HSE06 single point with band energies (68 atoms, 4 k-points, bands at 1 k-point, spin-polarised): 12 min on 32 vCPUs (AMD EPYC).", "HSE06 single point, 2 runs (68 atoms, 2 k-points, spin-polarised, cell with vacuum): 26 to 33 min each on 32 vCPUs (AMD EPYC).", "Together these used 427 vCPU-hours.", "These runs were for 7 cuts of its faces together."]}}